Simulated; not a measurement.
{"formula": "Co2Pt2GeSi", "space_group": "P4mm", "property": "magnetic ordering temperature, exchange couplings and magnons", "method": {"name": "r²SCAN linear response, with a classical Monte Carlo", "program": "The DFT code and UppASD 6.0.2"}, "notes": ["The spins are turned slightly, with all the electrons free to relax, and the energy is mapped on E = −Σ J e·e over pairs of unit vectors, so a positive J favours parallel spins.", "The Curie–Weiss temperature is much rougher than an ordering temperature, and can have the wrong sign where couplings compete.", "A coupling's neighbours are the number of such pairs that an atom of its first site has, on average.", "The values leave out spin–orbit coupling.", "The remaining notes are on the crystal's structure and ground state.", "r²SCAN puts the magnetic metals Cr, Fe and Co too low in energy beside many of their compounds, so one that has been made can seem unstable, most of all where that element is among its competing phases.", "r²SCAN can give a metal moments that are too large, or that the real one lacks, and can choose the wrong order."], "caution": "Some of these results are doubtful; see the notes after them.", "values": {"curie_temperature_K": 220, "mean_field_temperature_K": 454, "curie_weiss_temperature_K": 454, "model_keeps_the_order": true, "magnon_bandwidth_meV": 601, "mean_spins_with_what_they_induce_μB": {"Co": 0.9}, "chief_couplings": [{"pair": "Co–Co", "distance_Å": 2.54, "neighbours": 4, "J_meV": 33.6}, {"pair": "Co–Co", "distance_Å": 3.59, "neighbours": 2, "J_meV": -6.0}, {"pair": "Co–Co", "distance_Å": 3.59, "neighbours": 2, "J_meV": -3.6}, {"pair": "Co–Co", "distance_Å": 5.08, "neighbours": 4, "J_meV": 0.7}, {"pair": "Co–Co", "distance_Å": 6.63, "neighbours": 8, "J_meV": 1.2}, {"pair": "Co–Co", "distance_Å": 7.1, "neighbours": 4, "J_meV": -0.9}, {"pair": "Co–Co", "distance_Å": 7.1, "neighbours": 4, "J_meV": 0.7}, {"pair": "Co–Co", "distance_Å": 7.62, "neighbours": 4, "J_meV": -1.5}]}, "structure": {"cell": {"a": 3.592, "c": 6.123}, "sites": [["Co", "2c", 0.5, 0, 0], ["Pt", "1a", 0, 0, 0.3408], ["Pt", "1b", 0.5, 0.5, 0.6141], ["Ge", "1a", 0, 0, 0.744], ["Si", "1b", 0.5, 0.5, 0.2305]], "relaxed_in": "r²SCAN", "starting_structure": "a calculated one from the Open Quantum Materials Database"}, "ground_state": {"method": "r²SCAN", "program": "dft", "energy_above_hull_meV_per_atom": 119, "magnetic_order": "ferromagnetic", "kind_of_order_is_decided_in_this_method": false}, "notes_on_the_results": {"notes": ["In this calculation it is a metal.", "All of one atom's couplings add up to: Co +117 meV. The model fades them out between 12 and 24 Å, and each sum is of the faded ones, though the chief couplings are given whole.", "In the model this order is stable against every small turn, so no spiral, canting or other order lies lower.", "Moments this small change their size as they turn, which the model leaves out, so the temperatures may be wrong by a factor of two or more. Couplings that oppose this order cancel 30% of those that favour it. The Monte Carlo's figure is sensitive to errors in that share.", "The magnons are from linear spin-wave theory without anisotropy, and the stiffness D of ħω = Dq² is 221 meV Å², the geometric mean of three principal values that run from 110 to 310. That is an exchange stiffness A of 2.0 pJ/m. But the long waves depend too much on distant couplings for that to be given as a value. The higher magnons would be broadened by the electrons' spin flips. The model holds these small moments at a fixed size, so its magnons may be far off.", "The response is on a k-mesh of 1,152 points, with a smearing of 0.1 eV.", "A metal's distant couplings converge slowly. In our test on 142 metals of up to 16 atoms, by the force theorem, a k-mesh 1.5 times as fine, with the couplings faded out by 36 Å, changed the mean-field temperature by a median 1%. It changed those stiffnesses and magnon speeds that we would give as values by a median 3%, and one in ten by over 14%, and it reversed the order's stability against small turns in 9 of the metals.", "The remaining notes are on the crystal's structure and ground state.", "The magnetic order is undecided, since the lowest states are too close to rank with confidence."]}, "run_times": {"this_property": ["r²SCAN single point (6 atoms, 192 k-points, spin-polarised, light settings): 10 s on 4 vCPUs (AMD EPYC).", "r²SCAN single point with exchange couplings (6 atoms, 1,152 k-points, spin-polarised): 5.0 min on 8 vCPUs (Intel Xeon).", "UppASD, classical Heisenberg Monte Carlo temperature scan with the model's ground state and spin waves (2 spins and 1,458 couplings per cell, supercells of some thousands of spins): 5.1 min on 4 vCPUs (AMD EPYC).", "Together these used 61 vCPU-minutes."]}}